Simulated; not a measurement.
{"formula": "Na2IrO3", "space_group": "C2/m", "property": "the optical frequencies, with the atoms that move in each", "method": {"name": "lattice dynamics at Γ, starting from the crystal as relaxed in HSEsol", "program": "our DFT code", "run_in": "HSEsol", "as_run": ["Our DFT code calculated the vibrations at Γ by perturbation theory in HSEsol, for the relaxed crystal, in its magnetic order and averaged over that order's domains. The force constants come from a coarser k-mesh than usual, on which soft polar vibrations come out too soft."], "in_general": "The harmonic frequencies at the zone centre of the primitive cell are calculated in the ground state's own method and magnetic order, for a metal or an insulator. They leave out the longitudinal shift, anharmonicity and the rest of the zone, so they can't show that a crystal is stable. Against 15 or more crystals' measurements, r²SCAN's and HSE06's highest frequency was typically 2 or 3% off, more if soft. Our DFT code gives the force constants, or VASP the forces on displaced atoms, from which our own scripts take them. The scripts impose the crystal's symmetry and the acoustic sum rule, and find the modes."}, "notes": ["Our DFT code calculated the vibrations at Γ by perturbation theory in HSEsol, for the relaxed crystal, in its magnetic order and averaged over that order's domains. The force constants come from a coarser k-mesh than usual, on which soft polar vibrations come out too soft."], "structure": {"cell": {"a": 5.411, "b": 9.32, "c": 5.529, "beta": 109.35}, "sites": [["Na", "2a", 0, 0, 0], ["Na", "2d", 0, 0.5, 0.5], ["Na", "4g", 0, 0.3408, 0], ["Ir", "4h", 0, 0.1677, 0.5], ["O", "4i", 0.2036, 0, 0.7053], ["O", "8j", 0.2482, 0.1846, 0.2959]], "relaxed_in": "HSEsol", "starting_structure": "a calculated one from the Materials Project"}, "values": {"lowest_optical_vibration_at_Γ_in_cm⁻¹": 125, "highest_vibration_at_Γ_without_the_longitudinal_shift_in_cm⁻¹": 601}, "notes_on_the_results": {"notes": ["Optical vibrations at Γ in cm⁻¹, each with the element that has the largest share of its kinetic energy: 125 (88% Na), 153 (88% Na), 157 (79% Na), 167 (57% Ir), 183 (61% Na), 206 (90% Na), 217 (86% Na), 225 (63% Na), 227 (76% Ir), 236 (72% Na), 252 (67% Ir), 255 (77% Na), 273 (97% Na), 279 (85% Na), 291 (92% Na), 378 (89% O), 386 (98% O), 388 (76% O), 414 (98% O), 425 (79% O), 432 (71% O), 465 (90% O), 473 (93% O), 482 (90% O), 501 (95% O), 503 (96% O), 527 (82% O), 545 (100% O), 545 (96% O), 547 (99% O), 552 (94% O), 592 (100% O), 601 (100% O).", "Each element's frequency in cm⁻¹, if one of its atoms moved in every primitive cell, all in step, with the other atoms held, as a root mean square over sites and directions: Na 239, Ir 229 and O 476. The root mean square of all the frequencies at Γ, with the three acoustic ones as zero, is 376 cm⁻¹."]}, "run_times": {"this_calculation": ["Our DFT code, HSEsol DFPT Γ-point phonons with their ground state (24 atoms, 18 k-points, spin-polarised): 2.2 h on 32 vCPUs (AMD EPYC)."]}}